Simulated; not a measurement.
{"series": "Ions by the loss of O from SeOₙ, in the gas", "what_changes": "the number of O ligands, n", "about": "These values are gathered from the members' own records, and the series may have further members that aren't given here. A pair of members is compared in the methods that have both. The methods disagree on it if two put it in opposite orders, each by more than any stated margin, and it's otherwise too close to tell if one is within that margin. Signs are counted likewise. A percentage is null where the mean size is within the margin. Agreement between methods doesn't show that they're right.", "quantities": [{"quantity": "the threshold at 0 K of dissociative attachment, with the electron on what is lost, in eV", "methods_and_checks": ["A threshold is the least energy that an electron has to bring for the parts at rest, with no barrier or resonance calculated, and a negative one means that the step gives out energy. Single points in PySCF, in a triple-zeta basis with diffuse functions (quadruple zeta for CCSD(T)), on ωB97X-D3(BJ) structures, with a shared spin–orbit shift and, unless the value is vertical, zero-point energy. A member may never have been made. Each ion has the lowest form that any start reached. Other isomers weren't searched for, and may lie lower. Thresholds of attachment aren't checked against measurements."], "members": [{"member": "e⁻ + SeO → Se + O⁻", "ωB97M-V": 2.81, "PBE0-D3(BJ)": 3.02, "r²SCAN-D4": 3.17, "B2GP-PLYP-D3(BJ)": 2.97, "CCSD(T)": 2.9}, {"member": "e⁻ + SeO2 → SeO + O⁻", "ωB97M-V": 2.5, "PBE0-D3(BJ)": 2.53, "r²SCAN-D4": 2.61, "B2GP-PLYP-D3(BJ)": 2.71, "CCSD(T)": 2.83}, {"member": "e⁻ + SeO3 → SeO2 + O⁻", "ωB97M-V": 0.47, "PBE0-D3(BJ)": 0.69, "r²SCAN-D4": 0.74, "B2GP-PLYP-D3(BJ)": 0.55, "CCSD(T)": 0.66}], "agreement": {"margin": 0.05, "all methods": {"on_each_member's_sign": {"agree": 3, "disagree": 0}, "on_each_pair's_order": {"agree": 3, "disagree": 0}}, "PBE0-D3(BJ) against ωB97M-V": {"on_each_member's_sign": {"agree": 3, "disagree": 0}, "on_each_pair's_order": {"agree": 3, "disagree": 0}, "mean_difference": 0.153, "mean_absolute_difference_as_percent_of_the_mean_size": 8.0, "mean_absolute_difference_in_changes_between_members_as_percent_of_their_mean_size": 8.1}, "r²SCAN-D4 against ωB97M-V": {"on_each_member's_sign": {"agree": 3, "disagree": 0}, "on_each_pair's_order": {"agree": 3, "disagree": 0}, "mean_difference": 0.247, "mean_absolute_difference_as_percent_of_the_mean_size": 12.8, "mean_absolute_difference_in_changes_between_members_as_percent_of_their_mean_size": 10.7}, "B2GP-PLYP-D3(BJ) against ωB97M-V": {"on_each_member's_sign": {"agree": 3, "disagree": 0}, "on_each_pair's_order": {"agree": 3, "disagree": 0}, "mean_difference": 0.15, "mean_absolute_difference_as_percent_of_the_mean_size": 7.8, "mean_absolute_difference_in_changes_between_members_as_percent_of_their_mean_size": 5.6}, "CCSD(T) against ωB97M-V": {"on_each_member's_sign": {"agree": 3, "disagree": 0}, "on_each_pair's_order": {"agree": 3, "disagree": 0}, "mean_difference": 0.203, "mean_absolute_difference_as_percent_of_the_mean_size": 10.6, "mean_absolute_difference_in_changes_between_members_as_percent_of_their_mean_size": 10.3}}}, {"quantity": "the threshold at 0 K of dissociative ionisation, in eV", "methods_and_checks": ["A threshold is the least energy that an electron has to bring for the parts at rest, with no barrier or resonance calculated, and a negative one means that the step gives out energy. Single points in PySCF, in a triple-zeta basis with diffuse functions (quadruple zeta for CCSD(T)), on ωB97X-D3(BJ) structures, with a shared spin–orbit shift and, unless the value is vertical, zero-point energy. A member may never have been made. Each ion has the lowest form that any start reached. Other isomers weren't searched for, and may lie lower. The check that follows covers only the members that are marked as within it. On 16 measured thresholds of dissociative ionisation (of halomethanes, three hydrides and three carbonyls), ωB97M-V is off by a mean of 0.25 eV (2.1%), which passes the limit of 3% that was set beforehand, as do its trends."], "members": [{"member": "e⁻ + SeO → Se⁺ + O + 2 e⁻", "ωB97M-V": 13.99, "PBE0-D3(BJ)": 14.11, "r²SCAN-D4": 14.44, "B2GP-PLYP-D3(BJ)": 13.97, "CCSD(T)": 13.88}, {"member": "e⁻ + SeO2 → SeO⁺ + O + 2 e⁻", "ωB97M-V": 13.96, "PBE0-D3(BJ)": 14.04, "r²SCAN-D4": 14.28, "B2GP-PLYP-D3(BJ)": 13.96, "CCSD(T)": 14.08}, {"member": "e⁻ + SeO3 → SeO2⁺ + O + 2 e⁻", "ωB97M-V": 13.5, "PBE0-D3(BJ)": 13.57, "r²SCAN-D4": 13.71, "B2GP-PLYP-D3(BJ)": 13.75, "CCSD(T)": 13.79}], "agreement": {"margin": 0.05, "all methods": {"on_each_member's_sign": {"agree": 3, "disagree": 0}, "on_each_pair's_order": {"agree": 2, "disagree": 1}}, "PBE0-D3(BJ) against ωB97M-V": {"on_each_member's_sign": {"agree": 3, "disagree": 0}, "on_each_pair's_order": {"agree": 2, "disagree": 0, "too_close_to_tell": 1}, "mean_difference": 0.09, "mean_absolute_difference_as_percent_of_the_mean_size": 0.7, "mean_absolute_difference_in_changes_between_members_as_percent_of_their_mean_size": 10.2}, "r²SCAN-D4 against ωB97M-V": {"on_each_member's_sign": {"agree": 3, "disagree": 0}, "on_each_pair's_order": {"agree": 2, "disagree": 0, "too_close_to_tell": 1}, "mean_difference": 0.327, "mean_absolute_difference_as_percent_of_the_mean_size": 2.4, "mean_absolute_difference_in_changes_between_members_as_percent_of_their_mean_size": 49.0}, "B2GP-PLYP-D3(BJ) against ωB97M-V": {"on_each_member's_sign": {"agree": 3, "disagree": 0}, "on_each_pair's_order": {"agree": 2, "disagree": 0, "too_close_to_tell": 1}, "mean_difference": 0.0767, "mean_absolute_difference_as_percent_of_the_mean_size": 0.7, "mean_absolute_difference_in_changes_between_members_as_percent_of_their_mean_size": 55.1}, "CCSD(T) against ωB97M-V": {"on_each_member's_sign": {"agree": 3, "disagree": 0}, "on_each_pair's_order": {"agree": 2, "disagree": 0, "too_close_to_tell": 1}, "mean_difference": 0.1, "mean_absolute_difference_as_percent_of_the_mean_size": 1.3, "mean_absolute_difference_in_changes_between_members_as_percent_of_their_mean_size": 81.6}}}, {"quantity": "the threshold at 0 K of dissociative attachment, with the electron on what remains, in eV", "methods_and_checks": ["A threshold is the least energy that an electron has to bring for the parts at rest, with no barrier or resonance calculated, and a negative one means that the step gives out energy. Single points in PySCF, in a triple-zeta basis with diffuse functions (quadruple zeta for CCSD(T)), on ωB97X-D3(BJ) structures, with a shared spin–orbit shift and, unless the value is vertical, zero-point energy. A member may never have been made. Each ion has the lowest form that any start reached. Other isomers weren't searched for, and may lie lower. Thresholds of attachment aren't checked against measurements."], "members": [{"member": "e⁻ + SeO → Se⁻ + O", "ωB97M-V": 2.29, "PBE0-D3(BJ)": 2.39, "r²SCAN-D4": 2.6, "B2GP-PLYP-D3(BJ)": 2.41, "CCSD(T)": 2.33}, {"member": "e⁻ + SeO2 → SeO⁻ + O", "ωB97M-V": 2.53, "PBE0-D3(BJ)": 2.5, "r²SCAN-D4": 2.77, "B2GP-PLYP-D3(BJ)": 2.77, "CCSD(T)": 2.8}, {"member": "e⁻ + SeO3 → SeO2⁻ + O", "ωB97M-V": -0.01, "PBE0-D3(BJ)": 0.06, "r²SCAN-D4": 0.3, "B2GP-PLYP-D3(BJ)": 0.11, "CCSD(T)": 0.26}], "agreement": {"margin": 0.05, "all methods": {"on_each_member's_sign": {"agree": 2, "disagree": 0, "too_close_to_tell": 1}, "on_each_pair's_order": {"agree": 3, "disagree": 0}}, "PBE0-D3(BJ) against ωB97M-V": {"on_each_member's_sign": {"agree": 2, "disagree": 0, "too_close_to_tell": 1}, "on_each_pair's_order": {"agree": 3, "disagree": 0}, "mean_difference": 0.0467, "mean_absolute_difference_as_percent_of_the_mean_size": 4.1, "mean_absolute_difference_in_changes_between_members_as_percent_of_their_mean_size": 5.1}, "r²SCAN-D4 against ωB97M-V": {"on_each_member's_sign": {"agree": 2, "disagree": 0, "too_close_to_tell": 1}, "on_each_pair's_order": {"agree": 3, "disagree": 0}, "mean_difference": 0.287, "mean_absolute_difference_as_percent_of_the_mean_size": 17.8, "mean_absolute_difference_in_changes_between_members_as_percent_of_their_mean_size": 2.8}, "B2GP-PLYP-D3(BJ) against ωB97M-V": {"on_each_member's_sign": {"agree": 2, "disagree": 0, "too_close_to_tell": 1}, "on_each_pair's_order": {"agree": 3, "disagree": 0}, "mean_difference": 0.16, "mean_absolute_difference_as_percent_of_the_mean_size": 9.9, "mean_absolute_difference_in_changes_between_members_as_percent_of_their_mean_size": 4.7}, "CCSD(T) against ωB97M-V": {"on_each_member's_sign": {"agree": 2, "disagree": 0, "too_close_to_tell": 1}, "on_each_pair's_order": {"agree": 3, "disagree": 0}, "mean_difference": 0.193, "mean_absolute_difference_as_percent_of_the_mean_size": 12.0, "mean_absolute_difference_in_changes_between_members_as_percent_of_their_mean_size": 9.1}}}]}